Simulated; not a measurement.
{"material": "amorphous SiO₂/largely crystalline HfO₂ with an oxide layer of 50% Lu and 50% Mo", "family": "dipole layers between amorphous silica and largely crystalline hafnia", "design": {"dopant": "Lu", "codopant": "Mo", "share": 50}, "added_cations_1e14_per_cm2": {"Lu": 3.63, "Mo": 3.63}, "method": "Learned potentials made this structure. NEP89 quenched the two films, and PET-MAD relaxed them, and then, with every mass set to 25 u, melted the middle of the stack at 5000 K, held it at 3200 K for 4.5 ps, cooled it to 1400 K in 9 ps and then to 100 K, and relaxed it. r²SCAN at 500 eV (PAW, Γ point, dipole correction) then relaxed it for up to 12 steps, towards 0.12 eV/Å. Atoms tagged 0 stayed where the potentials put them, and those tagged 2 moved as one body. The undoped stacks' and crystalline oxides' values were calculated beforehand in the DFT code, with the same PAW files. A threshold shift is the vacuum step of a blank, which is the same stack with a layer of HfO₂, less this stack's.", "check_against_measurements": "This method missed its check: for six elements, differences between mean shifts were 0.32 V off, where 0.25 was allowed and predicting no change gives 0.44. That supports a large change's direction, and not its size. The other quantities are unchecked. No measured shift was compared for Lu. No measured shift was compared for Mo.", "limits": "There is no silicon channel, gate metal or fixed charge, and the layer was put at the interface by hand. The potentials have no explicit long-range electrostatics. PET-MAD's energies favour large dipoles more than r²SCAN's do, so it probably exaggerates differences between layers. The slab's free faces can set its gap. The melt's height is fixed by an assumed volume for each oxide, which the added thickness mostly repeats.", "note": "This is one small glass. Its step scatters from glass to glass by 0.6 to 1.2 V, depending on the layer, so only the mean of many is a prediction. A state's shares are as the DFT code divides it among the atoms, and another division would give other shares.", "zero_of_the_shifts": "The blank only adds HfO₂ to HfO₂, which should shift nothing, yet its vacuum step lies 0.26 ± 0.05 V from that of the stack with no layer, for an unknown cause. So the zero of these shifts is unsure by about that much, and those from the blank were mostly more negative than the measured ones. This layer's mean shift is negative from the blank and positive from the stack with no layer, so the calculation doesn't show which way it moves a threshold.", "threshold_shift_of_all_cells_V": {"mean": -0.122, "standard_error": 0.081, "cells": 127, "mean_from_the_stack_with_no_layer": 0.147}, "r2SCAN": {"vacuum_step_hafnia_less_silica_eV": -1.449, "slab_gap_eV": 2.978, "highest_filled_state_shares": {"O": 0.96, "Si": 0.0, "Hf": 0.04, "Lu": 0.0, "Mo": 0.0}, "lowest_empty_state_shares": {"O": 0.39, "Si": 0.01, "Hf": 0.05, "Lu": 0.0, "Mo": 0.55}, "threshold_shift_V": 0.653, "largest_force_left_eV_per_angstrom": 0.069, "dopants": {"Lu": {"effective_coordination_number": 5.09, "oxygen_bond_angstrom": 2.187, "share_of_its_oxygens_on_Si": 0.44, "share_of_its_oxygens_on_Hf": 0.33}, "Mo": {"effective_coordination_number": 4.03, "oxygen_bond_angstrom": 1.771, "share_of_its_oxygens_on_Si": 0.12, "share_of_its_oxygens_on_Hf": 0.47}}, "Si_O_Si_bridges": 43, "oxygens_on_one_Si": 10, "O_O_bonds": 0}, "structure_from_the_learned_potentials": {"cell_angstrom": [10.5, 10.5, 30.0], "elements": "O Si O O Si O O O Si O O O Si Si O O Si O O Si Si Si O O O O O O O Si Si O O Si O Si Si O Si O O O O O O O Si O O Si O Si O Si O Si O O O Si O O O Si O O Si Si O O O O O O Hf O O Hf O Hf O Hf O O Hf O O O O O O Hf O O Hf Hf O O Hf O Hf O O O O O O Hf Hf Hf O Hf O Hf Hf O Hf O O O O Hf O O O Hf Hf O O Hf O O O Hf O O Hf O O O Hf O O O O O Lu O O O O O O Mo Lu Mo O O Mo O O Lu O O O Lu O O O Mo", "tags": "11101001111001111000000001101101110011010000100011111010011010010000101122212222121121212211212111112211211111222112112211221221122212111222122111111111111111111111111111", "positions_angstrom": [[0.535, 5.498, 12.709], [8.372, 9.945, 12.098], [5.958, 6.168, 9.153], [5.727, 4.44, 7.37], [2.808, 8.001, 11.029], [9.86, 3.636, 5.97], [4.069, 10.345, 7.708], [7.71, 7.225, 10.417], [0.128, 1.648, 12.683], [6.753, 3.72, 9.566], [6.552, 5.375, 12.193], [3.89, 1.062, 5.366], [5.192, 7.603, 6.154], [6.125, 1.187, 11.097], [8.648, 4.716, 10.895], [3.27, 5.658, 9.092], [1.677, 5.984, 9.272], [2.062, 2.992, 5.719], [9.553, 6.292, 6.128], [6.739, 4.906, 8.527], [4.602, 10.347, 6.163], [10.162, 10.208, 6.596], [0.714, 2.523, 7.906], [4.682, 3.587, 5.282], [3.867, 2.398, 7.624], [8.09, 9.338, 13.57], [0.228, 1.892, 14.253], [0.279, 1.008, 5.798], [9.055, 2.425, 9.423], [8.376, 8.464, 9.505], [3.622, 2.554, 6.005], [1.586, 7.295, 10.21], [4.88, 1.386, 12.07], [7.887, 6.039, 11.509], [6.201, 0.14, 6.331], [4.479, 6.776, 8.998], [0.807, 4.321, 11.619], [0.597, 1.026, 10.193], [4.22, 1.172, 8.65], [3.082, 1.242, 9.815], [7.399, 4.626, 5.394], [4.439, 8.884, 5.456], [8.222, 4.952, 7.841], [5.248, 6.187, 5.359], [7.303, 2.302, 11.453], [1.017, 6.368, 7.835], [5.783, 4.693, 5.777], [9.318, 7.638, 8.464], [10.342, 3.031, 11.862], [5.737, 4.997, 13.544], [2.368, 9.55, 11.054], [2.003, 0.553, 10.768], [9.459, 0.635, 12.346], [8.778, 4.847, 6.294], [5.603, 1.196, 9.517], [7.301, 9.563, 6.833], [8.658, 9.953, 6.055], [6.534, 4.255, 14.822], [0.898, 4.778, 10.053], [10.303, 7.266, 7.219], [1.717, 1.177, 12.288], [10.142, 0.188, 8.15], [4.367, 7.405, 7.524], [8.057, 3.259, 10.398], [7.586, 9.566, 8.436], [0.325, 8.695, 6.565], [10.347, 1.604, 8.917], [0.586, 2.57, 6.29], [8.77, 6.633, 12.728], [6.732, 8.081, 6.431], [9.063, 9.248, 10.751], [4.182, 7.883, 10.132], [8.818, 9.513, 22.704], [5.318, 6.79, 22.903], [1.819, 8.264, 24.289], [5.5, 9.482, 18.89], [3.56, 1.868, 24.713], [0.065, 0.428, 23.183], [5.312, 4.261, 22.706], [0.065, 5.677, 23.19], [3.37, 0.729, 17.752], [5.32, 8.263, 24.293], [5.303, 7.003, 19.726], [5.642, 0.468, 15.747], [7.066, 0.426, 23.19], [4.073, 0.341, 20.834], [7.064, 1.866, 24.718], [1.248, 10.237, 18.964], [0.068, 9.559, 24.656], [1.816, 6.79, 22.901], [2.227, 2.54, 19.871], [5.407, 5.099, 20.514], [1.815, 1.54, 22.897], [0.15, 5.755, 21.081], [8.812, 3.013, 24.294], [1.646, 4.519, 20.482], [3.084, 1.332, 14.911], [3.365, 9.165, 15.767], [9.744, 2.533, 15.847], [2.29, 4.686, 15.536], [1.813, 3.012, 24.29], [7.072, 9.56, 24.666], [6.05, 1.54, 18.372], [7.236, 0.939, 21.071], [3.568, 7.12, 24.713], [2.204, 4.844, 18.481], [4.733, 3.571, 19.564], [8.7, 2.375, 20.93], [4.149, 1.7, 19.362], [7.308, 0.188, 19.14], [0.065, 1.865, 24.714], [3.566, 5.677, 23.188], [8.817, 6.79, 22.902], [6.81, 7.753, 18.429], [8.52, 4.705, 18.724], [8.815, 1.543, 22.9], [6.386, 6.143, 15.902], [2.993, 8.289, 20.422], [3.57, 9.562, 24.664], [0.07, 7.117, 24.717], [7.217, 5.991, 21.187], [0.526, 1.649, 19.141], [5.324, 9.51, 22.708], [5.316, 1.539, 22.904], [6.792, 5.665, 17.861], [8.819, 8.264, 24.29], [7.065, 5.675, 23.191], [10.42, 1.296, 21.113], [2.286, 3.928, 12.142], [3.565, 0.426, 23.187], [7.056, 4.308, 24.667], [1.822, 9.511, 22.703], [3.442, 5.407, 21.068], [5.312, 3.014, 24.292], [8.371, 3.627, 17.07], [10.449, 8.505, 20.739], [4.894, 8.878, 20.642], [8.807, 4.262, 22.709], [7.07, 7.116, 24.718], [1.813, 4.261, 22.707], [8.748, 7.427, 20.896], [0.058, 4.308, 24.663], [3.561, 4.311, 24.664], [4.375, 4.21, 13.332], [8.327, 6.571, 15.343], [8.17, 1.287, 15.793], [2.625, 5.682, 13.528], [7.988, 9.401, 17.757], [9.822, 4.393, 14.866], [0.556, 6.963, 14.789], [7.425, 3.766, 20.016], [5.258, 6.384, 14.259], [4.362, 5.938, 16.864], [9.714, 6.056, 14.25], [6.526, 2.536, 16.488], [1.38, 8.607, 19.67], [3.011, 7.356, 12.455], [6.292, 8.03, 16.471], [3.241, 4.618, 17.012], [8.695, 6.767, 19.022], [6.915, 10.324, 11.451], [7.473, 9.703, 15.552], [10.174, 3.624, 19.647], [7.32, 8.725, 20.364], [0.529, 2.139, 17.214], [3.437, 2.354, 13.06], [1.18, 7.494, 18.425], [8.904, 1.406, 19.077], [4.282, 3.176, 16.883], [3.842, 0.251, 16.071]]}, "structure_after_r2SCAN": {"cell_angstrom": [10.5, 10.5, 30.0], "elements": "O Si O O Si O O O Si O O O Si Si O O Si O O Si Si Si O O O O O O O Si Si O O Si O Si Si O Si O O O O O O O Si O O Si O Si O Si O Si O O O Si O O O Si O O Si Si O O O O O O Hf O O Hf O Hf O Hf O O Hf O O O O O O Hf O O Hf Hf O O Hf O Hf O O O O O O Hf Hf Hf O Hf O Hf Hf O Hf O O O O Hf O O O Hf Hf O O Hf O O O Hf O O Hf O O O Hf O O O O O Lu O O O O O O Mo Lu Mo O O Mo O O Lu O O O Lu O O O Mo", "tags": "11101001111001111000000001101101110011010000100011111010011010010000101122212222121121212211212111112211211111222112112211221221122212111222122111111111111111111111111111", "positions_angstrom": [[0.624, 5.755, 12.514], [8.523, 10.099, 12.076], [5.963, 6.163, 9.172], [5.727, 4.44, 7.37], [2.867, 8.105, 10.984], [9.86, 3.636, 5.97], [4.069, 10.345, 7.708], [7.713, 7.34, 10.412], [0.282, 1.82, 12.7], [6.763, 3.719, 9.562], [6.571, 5.536, 12.18], [3.89, 1.062, 5.366], [5.192, 7.603, 6.154], [6.192, 1.263, 11.087], [8.648, 4.81, 10.866], [3.289, 5.663, 9.1], [1.708, 6.032, 9.256], [2.062, 2.992, 5.719], [9.553, 6.292, 6.128], [6.739, 4.906, 8.527], [4.602, 10.347, 6.163], [10.162, 10.208, 6.596], [0.714, 2.523, 7.906], [4.682, 3.587, 5.282], [3.867, 2.398, 7.624], [8.334, 9.539, 13.581], [0.471, 2.135, 14.252], [0.279, 1.008, 5.798], [9.081, 2.459, 9.439], [8.418, 8.529, 9.498], [3.622, 2.554, 6.005], [1.649, 7.342, 10.204], [4.968, 1.528, 12.076], [7.912, 6.147, 11.486], [6.201, 0.14, 6.331], [4.479, 6.776, 8.998], [0.916, 4.467, 11.582], [0.636, 1.079, 10.194], [4.22, 1.172, 8.65], [3.118, 1.316, 9.818], [7.399, 4.626, 5.394], [4.439, 8.884, 5.456], [8.222, 4.952, 7.841], [5.248, 6.187, 5.359], [7.371, 2.379, 11.464], [1.017, 6.368, 7.835], [5.783, 4.693, 5.777], [9.318, 7.638, 8.464], [10.459, 3.194, 11.882], [5.88, 5.377, 13.641], [2.375, 9.633, 11.04], [2.048, 0.649, 10.783], [9.623, 0.792, 12.344], [8.778, 4.847, 6.294], [5.623, 1.193, 9.52], [7.301, 9.563, 6.833], [8.658, 9.953, 6.055], [6.808, 4.756, 14.882], [0.944, 4.808, 10.001], [10.303, 7.266, 7.219], [1.859, 1.352, 12.275], [10.142, 0.188, 8.15], [4.367, 7.405, 7.524], [8.092, 3.333, 10.39], [7.586, 9.566, 8.436], [0.325, 8.695, 6.565], [10.347, 1.604, 8.917], [0.586, 2.57, 6.29], [8.807, 6.763, 12.695], [6.732, 8.081, 6.431], [9.141, 9.35, 10.719], [4.211, 7.95, 10.069], [9.589, 10.437, 22.666], [6.089, 7.714, 22.866], [2.59, 9.188, 24.251], [6.252, 10.24, 18.899], [4.331, 2.792, 24.675], [0.836, 1.352, 23.145], [6.082, 5.184, 22.669], [0.836, 6.6, 23.152], [4.009, 1.434, 17.838], [6.092, 9.187, 24.256], [6.047, 7.833, 19.752], [6.083, 1.111, 15.739], [7.837, 1.35, 23.152], [4.81, 1.21, 20.818], [7.835, 2.79, 24.68], [1.868, 11.065, 18.901], [0.839, 10.483, 24.618], [2.587, 7.713, 22.863], [2.925, 3.404, 19.83], [6.168, 5.914, 20.476], [2.586, 2.464, 22.859], [0.881, 6.624, 21.031], [9.583, 3.936, 24.256], [2.404, 5.359, 20.499], [3.387, 1.748, 14.987], [3.907, 9.702, 16.078], [10.238, 3.068, 15.846], [2.698, 5.412, 15.66], [2.584, 3.936, 24.252], [7.842, 10.483, 24.628], [6.723, 2.27, 18.395], [7.993, 1.726, 21.023], [4.339, 8.044, 24.675], [2.776, 5.713, 18.512], [5.424, 4.413, 19.541], [9.433, 3.182, 20.866], [4.867, 2.54, 19.332], [8.07, 0.918, 19.094], [0.836, 2.789, 24.676], [4.337, 6.601, 23.15], [9.588, 7.714, 22.864], [7.512, 8.47, 18.39], [9.123, 5.387, 18.582], [9.586, 2.467, 22.863], [6.776, 6.786, 15.872], [3.728, 9.176, 20.36], [4.341, 10.486, 24.627], [0.84, 8.041, 24.68], [7.98, 6.817, 21.14], [1.246, 2.501, 19.08], [6.094, 10.434, 22.67], [6.087, 2.463, 22.866], [7.362, 6.364, 17.849], [9.59, 9.187, 24.253], [7.836, 6.599, 23.154], [11.178, 2.149, 21.063], [2.404, 4.145, 12.147], [4.336, 1.35, 23.149], [7.827, 5.232, 24.63], [2.593, 10.435, 22.666], [4.19, 6.264, 21.034], [6.083, 3.938, 24.255], [8.884, 4.23, 16.999], [11.201, 9.336, 20.751], [5.616, 9.713, 20.639], [9.578, 5.186, 22.672], [7.841, 8.04, 24.681], [2.584, 5.185, 22.669], [9.586, 8.092, 20.753], [0.829, 5.232, 24.626], [4.332, 5.235, 24.627], [4.502, 4.556, 13.537], [8.778, 6.953, 15.355], [8.608, 1.894, 15.786], [2.649, 5.931, 13.506], [8.611, 10.115, 17.626], [10.346, 4.821, 14.798], [0.86, 7.414, 14.419], [8.101, 4.55, 19.997], [5.613, 6.859, 14.25], [4.896, 6.632, 16.892], [9.984, 6.434, 14.112], [7.011, 3.166, 16.448], [2.09, 9.464, 19.64], [3.17, 7.533, 12.425], [6.852, 8.665, 16.439], [3.75, 5.333, 17.055], [9.399, 7.426, 18.886], [7.026, 10.431, 11.485], [7.923, 10.347, 15.513], [10.81, 4.43, 19.584], [8.224, 9.49, 20.225], [1.167, 2.908, 17.135], [3.608, 2.63, 13.055], [1.861, 8.338, 18.412], [9.64, 2.16, 19.022], [4.736, 3.843, 16.979], [4.32, 0.83, 16.173]]}, "run_times": ["melt and quench of 2 cells with the learned potential PET-MAD, 64 runs (170 atoms): 2,502 to 6,261 s each on 4 vCPUs (AMD EPYC, Intel Xeon).", "r²SCAN relaxation, 128 runs (170 atoms): 121 to 1,230 s each on 16 vCPUs (AMD EPYC, Intel Xeon).", "HSE06 single point, 4 runs (170 atoms): 420 to 879 s each on 16 vCPUs (AMD EPYC)."]}